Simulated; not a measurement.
{"formula": "Tl2LaMnBr8", "space_group": "P-1", "property": "effective masses", "method": {"name": "r²SCAN+U+rVV10 without spin–orbit coupling or phonons, as the bare bands' conductivity masses, averaged over each edge's carriers at 300 K", "program": "The DFT code and BoltzTraP2 26.3.1", "known_error": "We have no test on magnets, whose masses depend strongly on the functional and the U."}, "notes": ["A carrier's mass is the harmonic mean over directions.", "The distance to the next band is the least at one k-point, among the states within 0.1 eV of the edge.", "A density-of-states mass is that of one band with both spins which would hold as many carriers.", "The moments are held in their order, which a real crystal may have lost at 300 K. Another order, even of nearly the same energy, can halve or double a heavy mass.", "These masses can depend strongly on the U, and with the same U two codes differed by a quarter in one of our tests. Real carriers in such a crystal may hop as small polarons, which are left out.", "Coordinates of k are in the reciprocal axes of the conventional cell.", "The remaining notes are on the crystal's structure and ground state.", "In our tests on five chlorides and bromides, the gap in r²SCAN with a U was up to 1.5 eV too narrow.", "r²SCAN+U+rVV10 can choose the wrong magnetic order, or give one to a crystal that really has none."], "caution": "Some of these results are doubtful; see the notes after them.", "structure": {"cell": {"a": 6.765, "b": 7.241, "c": 8.389, "alpha": 77.5, "beta": 74.47, "gamma": 87.7}, "sites": [["Tl", "2i", 0.5628, 0.5268, 0.705], ["La", "1a", 0, 0, 0], ["Mn", "1b", 0, 0, 0.5], ["Br", "2i", 0.1296, 0.6823, 0.5689], ["Br", "2i", 0.2711, 0.0769, 0.2141], ["Br", "2i", 0.2175, 0.6459, 0.0144], ["Br", "2i", 0.2674, 0.143, 0.658]], "relaxed_in": "r²SCAN+U+rVV10 (U = 1.7 eV on Mn)", "starting_structure": "a calculated one from the Alexandria database"}, "values": {"electron_mass_mₑ": 1.8, "electron_masses_by_direction_mₑ": {"at 19° from [1−10]": 1.1, "at 19° from the normal to the ab plane": 1.7, "at 4° from [110]": 5.3}, "electron_density_of_states_mass_mₑ": 1.4, "effective_density_of_conduction_states_at_300_K_per_cm3": 4e+19, "conduction_bottom_at": "zone-boundary point k = (0, 0.5, 0)", "distance_to_the_next_conduction_band_of_its_spin_eV": 3.23, "distance_to_the_conduction_bottom_of_the_other_spin_eV": 2.77, "hole_mass_mₑ": 1.6, "hole_masses_by_direction_mₑ": {"at 14° from [011]": 1.1, "at 8° from [01−1]": 1.2, "at 8° from a": 6.3}, "hole_density_of_states_mass_mₑ": 2.1, "effective_density_of_valence_states_at_300_K_per_cm3": 7.4e+19, "valence_top_at": "near k = (0.12, 0, 0.52)", "distance_to_the_next_valence_band_of_its_spin_eV": 0.1, "distance_to_the_valence_top_of_the_other_spin_eV": 0.03}, "ground_state": {"method": "r²SCAN+U+rVV10", "program": "dft", "energy_above_hull_meV_per_atom": 113, "magnetic_order": "ferromagnetic", "kind_of_order_is_decided_in_this_method": false}, "notes_on_the_results": {"notes": ["The gap of these bands, 0.17 eV, is well under HSE06's, 0.76, but HSE06 can overstate the gaps of such compounds, so either may be the nearer.", "The real crystal may be a metal, without these band edges.", "The remaining notes are on the crystal's structure and ground state.", "The crystal's relaxation moved far from the starting structure.", "The magnetic order is undecided, since the lowest states are too close to rank with confidence."]}, "run_times": {"this_property": ["r²SCAN+U+rVV10 single point with band energies, 6 runs (12 atoms, 112 k-points, spin-polarised): from 16 s (bands at 1 k-point) to 85 s (bands at 320 k-points) on 16 vCPUs, summing to 4.8 min.", "BoltzTraP2, band interpolation and Boltzmann transport (12 atoms, 6 bands, 605 irreducible k-points): 9 s on 4 vCPUs (AMD EPYC).", "Together these used 77 vCPU-minutes."]}}